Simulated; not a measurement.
{"molecule": "FeF2", "what": "How iron difluoride ionises, takes up an electron and breaks into ions, in the gas", "formula": "F2Fe", "about": "Each species is calculated as one molecule in vacuum, in its lowest form found. Molecules are chosen to fill series, and some have never been made.", "series": ["The ions of MF2, in the gas", "The ions of FeX2, in the gas", "The ions of FeFₙ, in the gas", "The ions of FeF2(CO)ₙ, in the gas", "Ions by the loss of F from MF2, in the gas", "Ions by the loss of X from FeX2, in the gas", "Ions by the loss of F from FeFₙ, in the gas", "Ions by the loss of F from FeF2(CO)ₙ, in the gas"], "method": {"program": "PySCF 2.15.1, with density fitting. Our own code converges most of its orbitals, by direct minimisation, moves the atoms, and does some of its sums in a faster order.", "structures": "Relaxed in ωB97X-D3(BJ) and def2-TZVP (def2-SVP on C and H past 12 atoms), with core potentials beyond Kr, and with diffuse s and p functions for an anion. Differences of its forces gave the harmonic vibrations. Hirshfeld's charges and spins rest on spherical, spin-restricted Hartree–Fock atoms in their ground configurations, with fractional fillings.", "search": "A neutral's shapes, conformers and spins were searched with the learned potential OrbMol-v2, and then with DFT. Each ion was relaxed in its likely spins, first in def2-SVP, from the neutral's structure, from forms that the potential proposed and, with up to 8 atoms, from stretched and bent ones. It's the lowest form that any start reached, even if its bonds changed. Other isomers weren't searched for, and may lie lower.", "energies": "Differences of single points on those structures, with all electrons and scalar relativity (X2C), in x2c-TZVPPall with diffuse s, p and d functions (on H, x2c-TZVPall with a diffuse s). Each electronic state is the lowest found in ωB97X-D3(BJ), and the other methods start from it. Open shells are unrestricted, and so is a singlet where that was found to lower it. The main method is ωB97M-V, whose VV10 term is added after convergence, and B2GP-PLYP is a double hybrid. Each species has the spin that is lowest in ωB97M-V, unless all three other functionals put another lower. PBE0, and r²SCAN more so, tend to spread a hole or an extra electron too widely, which makes such ions too stable. An anion counts only if it holds its electron, in ωB97M-V and at its own structure, since the energy of one that doesn't depends on the basis.", "CCSD(T)": "On BHandHLYP's determinant of the same state, in x2c-QZVPPall with diffuse s to f functions (on H, x2c-TZVPPall with diffuse s and p). The empty orbitals are cut to the natural ones with fillings over about 10⁻⁴, and MP2 adds the rest. The valence is correlated, with the outer core of groups 1 to 12 and the filled d shell of groups 13 and 14. It isn't extrapolated to a complete basis.", "shared_terms": "Every method's value includes the same spin–orbit shift, from two-component X2C with Boettger's screening, in a split-valence basis, with 30% exact and 70% non-collinear Slater exchange, whose spin part is scaled where a transition metal's spin would otherwise change. In tests that scaling itself lowered a state by up to 0.14 eV (2% of an ionisation energy), and which states had it isn't recorded. The shift can also miss much of a degenerate level's lowering, which matters most in small radicals of heavy metals. Adiabatic values and thresholds are for 0 K, with the same unscaled zero-point energies. Vertical ones have none. An affinity is positive where the anion lies below the neutral.", "neutrals_whose_search_was_refined_in_PBE0-D3(BJ)_in_dft": ["FeF2", "FeF"]}, "checks_against_measurements": ["On 24 measured vertical ionisation energies of transition metals' compounds (d⁰ and d¹⁰ halides and oxides, metallocenes and two carbonyls), ωB97M-V is off by a mean of 0.22 eV (2.3%), which passes the limit of 5% that was set beforehand, as do its trends. It had no case like this one, so this counts as unchecked.", "On 23 measured adiabatic ionisation energies of transition metals' compounds (small oxides, carbonyls, Cp compounds and three monofluorides), ωB97M-V is off by a mean of 0.22 eV (2.9%), which passes the limit of 5% that was set beforehand, as do its trends. It had no case like this one, so this counts as unchecked.", "On 36 measured adiabatic electron affinities of transition metals' compounds (mostly oxides and carbonyls, with only two halides), ωB97M-V is off by a mean of 0.20 eV (9.8%), which passes the limit of 12% that was set beforehand, as do its trends. It had no case like this one, so this counts as unchecked.", "On 14 measured vertical detachment energies (two thirds of them of metal halides' closed-shell anions), ωB97M-V is off by a mean of 0.13 eV (2.7%), but that is too few to judge. It gave no value for 1 more. Its mean signed error is -2.0%, and its largest is 0.22 eV. Its differences between related molecules are 17% off, and 5 of the 5 that are clearly not zero have the right sign. The other methods' mean errors are PBE0-D3(BJ) 11.1% on 14, r²SCAN-D4 15.0% on 14, B2GP-PLYP-D3(BJ) 5.4% on 14, CCSD(T) 1.2% on 14.", "On 16 measured thresholds of dissociative ionisation (of halomethanes, three hydrides and three carbonyls), ωB97M-V is off by a mean of 0.25 eV (2.1%), which passes the limit of 3% that was set beforehand, as do its trends. It had no case like this one, so this counts as unchecked.", "Vertical affinities and the other thresholds have no check of their own."], "check_of_the_search": "120 of these molecules, of up to 25 atoms, were drawn at random and calculated again from other starts, with twice the search. Of 63 main-group ones, 59 kept their ionisation energies and adiabatic affinity within 0.05 eV (about 0.5% of an ionisation energy), and in 1 a value changed by over 0.2 eV or only one search found the ion. Of 57 with a transition metal, 54 kept their ionisation energies and adiabatic affinity within 0.05 eV (about 0.5% of an ionisation energy), and in none a value changed by over 0.2 eV or only one search found the ion.", "check_in_a_second_code": "Psi4 1.11 repeated ωB97M-V's single points for 56 small molecules drawn at random, from its own first guess and with no search for the electronic state. Of 99 adiabatic ionisation energies and affinities, 88 agree within 0.02 eV (about 0.2% of an ionisation energy, or 1% of an affinity), and 9 differ by over 0.1 eV. In 8 of those Psi4's total energies are the higher, as they would be if it stopped in a higher state. The median difference is 0.3 meV. ", "doubts": ["Some of these results are doubtful; see the notes after them."], "ionisation": {"vertical_ionisation_energy": {"eV": {"ωB97M-V": 11.14, "PBE0-D3(BJ)": 10.93, "r²SCAN-D4": 10.56, "B2GP-PLYP-D3(BJ)": 11.13, "CCSD(T)": 10.89}, "agreement": "They agree on its sign, and span 0.58 eV (5% of ωB97M-V's).", "of_which_eV": {"spin–orbit": 0.0}}, "adiabatic_ionisation_energy": {"eV": {"ωB97M-V": 10.96, "PBE0-D3(BJ)": 10.76, "r²SCAN-D4": 10.38, "B2GP-PLYP-D3(BJ)": 10.97, "CCSD(T)": 10.73}, "agreement": "They agree on its sign, and span 0.59 eV (5% of ωB97M-V's).", "of_which_eV": {"zero-point": 0.01, "spin–orbit": 0.0}}, "the_ion's_relaxation_from_the_neutral's_structure_in_ωB97M-V_eV": -0.19, "the_orbital_that_is_emptied_in_ωB97M-V": {"percent_on": {"Fe 3d": 100}, "rms_radius_Å": 0.7, "without_that_electron_it_is_a": "sextet"}}, "attachment": {"vertical_electron_affinity": {"eV": {"ωB97M-V": 1.45, "PBE0-D3(BJ)": 1.32, "r²SCAN-D4": 1.53, "B2GP-PLYP-D3(BJ)": 1.18, "CCSD(T)": 1.35}, "agreement": "They agree on its sign, and span 0.35 eV (24% of ωB97M-V's).", "of_which_eV": {"spin–orbit": 0.0}}, "adiabatic_electron_affinity": {"eV": {"ωB97M-V": 1.5, "PBE0-D3(BJ)": 1.34, "r²SCAN-D4": 1.53, "B2GP-PLYP-D3(BJ)": 1.22, "CCSD(T)": 1.36}, "agreement": "They agree on its sign, and span 0.31 eV (21% of ωB97M-V's).", "of_which_eV": {"zero-point": 0.01, "spin–orbit": 0.0}}, "anion's_vertical_detachment_energy": {"eV": {"ωB97M-V": 1.57, "PBE0-D3(BJ)": 1.45, "r²SCAN-D4": 1.66, "B2GP-PLYP-D3(BJ)": 1.3, "CCSD(T)": 1.46}, "agreement": "They agree on its sign, and span 0.36 eV (23% of ωB97M-V's).", "of_which_eV": {"spin–orbit": 0.0}}, "the_ion's_relaxation_from_the_neutral's_structure_in_ωB97M-V_eV": -0.03, "the_extra_electron's_orbital_in_the_relaxed_anion_in_ωB97M-V": {"percent_on": {"Fe 4s": 58, "Fe 3d": 38}, "rms_radius_Å": 1.8, "without_that_electron_it_is_a": "quintet"}}, "breaking": {"a_threshold_is": "The least energy that an electron has to bring, for two parts at rest in their lowest forms. An ion can appear later than that, since no barrier or rate of breaking is calculated, and attachment happens only at the molecule's resonances, which aren't calculated either. A negative threshold means that the step gives out energy. To break a bond into neutrals or an ion pair, an electron usually has to excite the molecule first, which can take several eV more than the energy given. Only the breaks that are listed were calculated, and another, such as one within a ligand or the loss of H2 or HX, may need less.", "breaks": [{"parts": [{"species": "FeF", "name": "iron monofluoride", "spins": {"FeF": "sextet", "FeF⁺": "quintet", "FeF⁻": "quintet"}, "in_ωB97M-V_eV": {"adiabatic ionisation energy": 8.07, "adiabatic electron affinity": 1.54}}, {"species": "F", "name": "fluorine atom", "spins": {"F": "doublet", "F⁺": "triplet", "F⁻": "singlet"}, "in_ωB97M-V_eV": {"adiabatic ionisation energy": 17.43, "adiabatic electron affinity": 3.34}}], "thresholds": [{"bond dissociation energy at 0 K": "FeF2 → FeF + F", "eV": {"ωB97M-V": 5.81, "PBE0-D3(BJ)": 5.58, "r²SCAN-D4": 5.75, "B2GP-PLYP-D3(BJ)": 5.69, "CCSD(T)": 5.79}, "agreement": "They agree on its sign, and span 0.23 eV (4% of ωB97M-V's).", "of_which_eV": {"zero-point": -0.06, "spin–orbit": -0.01}}, {"dissociative ionisation": "e⁻ + FeF2 → FeF⁺ + F + 2 e⁻", "eV": {"ωB97M-V": 13.88, "PBE0-D3(BJ)": 13.84, "r²SCAN-D4": 14.05, "B2GP-PLYP-D3(BJ)": 13.91, "CCSD(T)": 14.04}, "agreement": "They agree on its sign, and span 0.21 eV (2% of ωB97M-V's).", "of_which_eV": {"zero-point": -0.05, "spin–orbit": -0.01}, "dissociation_energy_of_FeF2⁺_into_these_in_ωB97M-V_eV": 2.92}, {"dissociative ionisation": "e⁻ + FeF2 → FeF + F⁺ + 2 e⁻", "eV": {"ωB97M-V": 23.24, "PBE0-D3(BJ)": 23.01, "r²SCAN-D4": 23.27, "B2GP-PLYP-D3(BJ)": 23.06, "CCSD(T)": 23.11}, "agreement": "They agree on its sign, and span 0.26 eV (1% of ωB97M-V's).", "of_which_eV": {"zero-point": -0.06, "spin–orbit": 0.0}, "dissociation_energy_of_FeF2⁺_into_these_in_ωB97M-V_eV": 12.28}, {"dissociative attachment": "e⁻ + FeF2 → FeF⁻ + F", "eV": {"ωB97M-V": 4.28, "PBE0-D3(BJ)": 4.28, "r²SCAN-D4": 4.35, "B2GP-PLYP-D3(BJ)": 4.37, "CCSD(T)": 4.36}, "agreement": "They agree on its sign, and span 0.09 eV (2% of ωB97M-V's).", "of_which_eV": {"zero-point": -0.07, "spin–orbit": -0.01}, "dissociation_energy_of_FeF2⁻_into_these_in_ωB97M-V_eV": 5.77}, {"dissociative attachment": "e⁻ + FeF2 → FeF + F⁻", "eV": {"ωB97M-V": 2.48, "PBE0-D3(BJ)": 2.36, "r²SCAN-D4": 2.46, "B2GP-PLYP-D3(BJ)": 2.33, "CCSD(T)": 2.44}, "agreement": "They agree on its sign, and span 0.15 eV (6% of ωB97M-V's).", "of_which_eV": {"zero-point": -0.06, "spin–orbit": 0.0}, "dissociation_energy_of_FeF2⁻_into_these_in_ωB97M-V_eV": 3.97}, {"ion pair": "e⁻ + FeF2 → FeF⁺ + F⁻ + e⁻", "eV": {"ωB97M-V": 10.55, "PBE0-D3(BJ)": 10.62, "r²SCAN-D4": 10.76, "B2GP-PLYP-D3(BJ)": 10.55, "CCSD(T)": 10.7}, "agreement": "They agree on its sign, and span 0.21 eV (2% of ωB97M-V's).", "of_which_eV": {"zero-point": -0.05, "spin–orbit": 0.0}}]}], "notes": ["In ωB97M-V the lowest dissociative ionisation here is e⁻ + FeF2 → FeF⁺ + F + 2 e⁻, at 13.88 eV. It's the lowest in the other methods too.", "In ωB97M-V the lowest dissociative attachment here is e⁻ + FeF2 → FeF + F⁻, at 2.48 eV. It's the lowest in the other methods too."]}, "structures": [{"species": "FeF2", "spin": "quintet", "⟨S²⟩_in_ωB97M-V": 6.01, "in_ωB97X-D3(BJ)": {"parts": [{"part": "Fe", "count": 1, "Hirshfeld_charge_e": 0.65, "Hirshfeld_spin": 3.74}, {"part": "F", "count": 2, "distances_Å": {"Fe–F": 1.761}, "Hirshfeld_charge_e": -0.33, "Hirshfeld_spin": 0.13}], "angles_degrees": {"F–Fe–F": [180]}, "zero_point_energy_eV": 0.101, "harmonic_wavenumbers_cm⁻¹": "138 145 604 748", "atoms_Å": "Fe 0.000 0.000 0.000; F -1.446 0.434 0.907; F 1.446 -0.434 -0.907"}}, {"species": "FeF2⁺", "spin": "sextet", "⟨S²⟩_in_ωB97M-V": 8.76, "spins_relaxed": ["doublet", "quartet", "sextet"], "starts_relaxed": {"by the learned potential": 36, "by DFT": 9}, "in_ωB97X-D3(BJ)": {"parts": [{"part": "Fe", "count": 1, "Hirshfeld_charge_e": 1.25, "Hirshfeld_spin": 4.3}, {"part": "F", "count": 2, "distances_Å": {"Fe–F": 1.69}, "Hirshfeld_charge_e": -0.12, "Hirshfeld_spin": 0.35}], "angles_degrees": {"F–Fe–F": [144]}, "zero_point_energy_eV": 0.109, "harmonic_wavenumbers_cm⁻¹": "119 748 889", "atoms_Å": "Fe 0.000 0.000 0.000; F -1.017 0.674 1.170; F 1.612 -0.159 -0.484"}}, {"species": "FeF2⁻", "spin": "quartet", "⟨S²⟩_in_ωB97M-V": 3.93, "spins_relaxed": ["doublet", "quartet", "sextet"], "starts_relaxed": {"by the learned potential": 36, "by DFT": 9}, "in_ωB97X-D3(BJ)": {"parts": [{"part": "Fe", "count": 1, "Hirshfeld_charge_e": -0.15, "Hirshfeld_spin": 2.88}, {"part": "F", "count": 2, "distances_Å": {"Fe–F": 1.821}, "Hirshfeld_charge_e": -0.42, "Hirshfeld_spin": 0.06}], "angles_degrees": {"F–Fe–F": [180]}, "zero_point_energy_eV": 0.087, "harmonic_wavenumbers_cm⁻¹": "143 146 493 622", "atoms_Å": "Fe 0.000 0.000 0.000; F 1.558 0.740 -0.584; F -1.558 -0.740 0.585"}}], "notes_on_the_results": {"doubts": ["In the reference determinant of CCSD(T), FeF2⁻ is a mixture of spins (⟨S²⟩ is 4.22, against 3.75 for a pure quartet), which makes CCSD(T) and B2GP-PLYP-D3(BJ) less sure.", "The quartet of FeF lies too close to its sextet to be sure of its spin.", "In the reference determinant of CCSD(T), FeF2⁻ at the neutral's structure is a mixture of spins (⟨S²⟩ is 4.19, against 3.75 for a pure quartet), which makes CCSD(T) and B2GP-PLYP-D3(BJ) less sure."]}, "run_times": ["ωB97X-D3(BJ) relaxations of a neutral species, with its vibrations, and its single points in four functionals and with spin–orbit coupling, and its ions at that structure, its Hartree–Fock orbitals and its dipole in small fields, in PySCF, 3 runs (1 to 3 atoms): 14 to 291 s each on 4 vCPUs (AMD EPYC).", "CCSD(T) in a quadruple-zeta basis, in PySCF, 9 runs (2 to 3 atoms): 40 to 267 s each on 8 vCPUs (AMD EPYC, Intel Xeon).", "search over the ions' shapes, conformers and spins, with the learned potential OrbMol-v2 (3 atoms): 15 s on 4 vCPUs (Intel Xeon).", "ωB97X-D3(BJ) relaxations of a cation, with its vibrations, and its single points in four functionals and with spin–orbit coupling, in PySCF, 3 runs (1 to 3 atoms): 10 to 161 s each on 4 vCPUs (AMD EPYC, Intel Xeon).", "ωB97X-D3(BJ) relaxations of an anion, with its vibrations, and its single points in four functionals and with spin–orbit coupling, in PySCF, 3 runs (1 to 3 atoms): 13 to 296 s each on 4 vCPUs (AMD EPYC, Intel Xeon).", "CCSD(T) in a quadruple-zeta basis, in PySCF, 3 runs (1 atoms): 7 to 8 s each on 4 vCPUs (AMD EPYC)."]}